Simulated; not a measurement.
{"formula": "Li4Ca(BO3)2", "space_group": "Pnnm", "property": "large polarons", "method": {"name": "r²SCAN, by Fröhlich's model and Feynman's solution of it, from the band masses, the Born charges and the vibrations at Γ", "program": "dft", "known_error": "In our tests on six simple semiconductors and halides, the electrons' coupling lay within 20% of the value that follows from measurements in five (listed by Devreese, arXiv:cond-mat/0004497) and was half of it in CuCl (whose measured phonon we took from memory), and holes, edges of d or f bands and compounds of Pb, Bi or Po weren't tested."}, "notes": ["Masses are in electron masses, at the polar phonons' energy from each band edge, and α is the Fröhlich coupling. The model leaves out short-range forces, which can trap a carrier whatever its α.", "Here k is in the reciprocal vectors of the cell that is given.", "The remaining notes are on the crystal's structure and ground state.", "The gap in r²SCAN is typically 20 to 30% too narrow, by our tests."], "structure": {"cell": {"a": 8.055, "b": 9.211, "c": 3.464}, "sites": [["Li", "4g", 0.169, 0.4523, 0], ["Li", "4g", 0.4854, 0.8019, 0], ["Ca", "2a", 0, 0, 0], ["B", "4g", 0.2274, 0.7098, 0], ["O", "4g", 0.0711, 0.6499, 0], ["O", "4g", 0.2526, 0.8584, 0], ["O", "4g", 0.3647, 0.6188, 0]], "relaxed_in": "r²SCAN", "starting_structure": "a calculated one from the Materials Project"}, "values": {"electron_frohlich_coupling": 3.4, "electron_polaron_binding_meV": 225, "electron_polaron_mass_m_e": 1.3, "hole_frohlich_coupling": null, "hole_polaron_binding_meV": null, "hole_polaron_mass_m_e": null, "mean_longitudinal_polar_phonon_meV": 63}, "ground_state": {"method": "r²SCAN", "program": "dft", "energy_above_hull_meV_per_atom": 0, "magnetic_order": "none"}, "notes_on_the_results": {"notes": ["ε∞ is 2.61 and ε₀ is 9.10, and 1/ε∞ − 1/ε₀, as a mean over directions, is 0.270. The longitudinal polar modes that screen most lie between 21 and 169 meV. One mean stands for them only roughly.", "Electrons, at Γ: the conductivity mass is 0.63, and α uses ⟨√m⟩² = 0.64. Summed over the polar modes, α is 3.40, and with a mean phonon of 63 meV the length √(ħ/2mω) is 9.7 Å. The polaron is bound by 225 meV, and its mass is 1.3.", "Holes, at a point near k = (0, 0.17, 0): the conductivity mass is 15, and α uses ⟨√m⟩² = 17. Summed over the polar modes, α is 17.56, and with a mean phonon of 63 meV the length √(ħ/2mω) is 1.9 Å. The polaron is bound by 2230 meV, and its mass is 30000. By direction and band, the masses run from about 11 to 33 or more, so one mass stands for them only roughly. The polaron's binding and mass are unsure, since so strongly coupled a carrier may well trap itself and hop, which a large polaron's model doesn't describe. None of these numbers for the holes counts as a value, since in r²SCAN another valley at a point near k = (0.42, 0, 0.23), or a flat stretch of the band, lies within 0.05 eV of their edge, and the model leaves that out."]}, "run_times": {"this_property": ["r²SCAN DFPT Γ-point phonons, permittivity and Born charges with their ground state (26 atoms, 40 k-points, further k-points of its own for the field's response): 39 s on 16 vCPUs (AMD EPYC).", "r²SCAN single point with band energies, 2 runs (26 atoms, 40 k-points): 10 s (bands at 56 k-points) and 12 s (bands at 99 k-points) on 16 vCPUs (AMD EPYC).", "r²SCAN single point with band energies, 4 runs (26 atoms, 40 k-points): from 11 s (bands at 1 k-point) to 14 s (bands at 7 k-points) on 4 vCPUs (AMD EPYC), summing to 50 s.", "Together these used 20 vCPU-minutes."]}}